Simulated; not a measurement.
{"material": "amorphous Hf₀.₇Nb₀.₃O₁.₈₄N₀.₂ on InGaAs₂", "family": "amorphous insulators on silicon, germanium and other cubic channels", "design": {"channel": "InGaAs2", "host": "Hf", "guest": "Nb", "share": 0.3, "nitrogen": 0.1}, "what": "one periodic stack of amorphous Hf₀.₇Nb₀.₃O₁.₈₄N₀.₂ and InGaAs₂(001), with two interfaces", "formula": "Ga24Hf32In24Nb14As40N10O96", "method": "A stack is periodic, with two abrupt interfaces on InGaAs₂(001), and has no native oxide, interlayer, hydrogen or fixed charge. Both of the channel's faces end in Ga and In. The insulator has just enough extra anions to take the electrons of the faces' cut bonds. The channel is an unstrained, ordered cell of eight atoms, and not a random alloy. The insulator was melted and quenched between the faces by the learned potential PET-MAD, with every mass set to 25 u, under restraints that keep the channel whole, its back bonds free of anions, the anions apart and the film unpolarised. Then r²SCAN relaxed it for up to about eight steps at one k-point, with the channel's inner planes held, and lined up the two sides by the potentials at their atoms. The insulator's edges are medians over 6 cells of the glass alone, which PET-MAD quenched and r²SCAN relaxed. They are from PBE0 with 1/ε∞ of exact exchange, in one snapshot of PET-MAD's zero-point and 300 K vibrations. The channel's edges are HSE06's at r²SCAN's lattice, with the valence edge raised as spin–orbit coupling raises r²SCAN's. The code is our DFT code, but for the channel's lattice and spin–orbit shift and the glass's ε∞, which are VASP's.", "check_against_measurements": {"summary": "This method failed its check, against internal photoemission from one group on 12 channels and photoemission from seven groups on silicon. Between channels, a change in the insulator's conduction edge over the channel's valence edge was 0.68 eV off (root mean square), where 0.5 was allowed and predicting no change gives 0.70. A change of insulator was 0.69 eV off for electrons, against 0.64, and 0.87 for holes, against 0.92. Without silica, both were about twice as far off as predicting no change. Against internal photoemission, the conduction edges of insulators other than silica lay 0.5 eV too low on silicon, on average, and 0.5 eV too high on germanium. Barriers for holes were 0.7 eV too high on average, and Al₂O₃'s and HfO₂'s on silicon 0.9 to 2.3 eV too high. Nine of the alloy channels weren't compared, SiGe among them. The channel's gap, which the barrier for electrons subtracts, is unchecked, as are the density, the permittivity and the bonds.", "properties": {}}, "caveats": ["The potential feels no long-range field, and it sets where the ions near the interface end up, and so the interface's dipole. Melting eight pairs again in r²SCAN moved their mean barriers by up to 0.7 eV, and the standard errors leave that out.", "A stack has a gap if r²SCAN gives it over 0.3 eV at its one k-point. The others are averaged in, and the mean is unsound if they are the majority.", "By our own rule, a cell is partly crystallised if its cations' strongest Bragg peak is over half a perfect crystal's. Glassy ones have 0.15 to 0.4 of it, and some lie between.", "The hybrid's gaps of these glasses can miss those of real films by about 2 eV either way. Silica's is 9.9 eV against a measured 8.9 (Afanas'ev and Stesmans, 2000)."], "against_photoemission": "This very pair wasn't compared. In the check's HfO₂ on InGaAs₂, the insulator's conduction edge over the channel's valence edge is within 0.1 eV of one group's measured value, and the barrier for holes is 0.55 eV above what follows from that group's gap of the insulator. Nitrogen moves the valence edge, and this design may miss by another amount.", "this_stack": {"electron_barrier_ev": 2.194, "hole_barrier_ev": 2.03, "r2scan_gap_at_one_k_point_ev": 1.219}, "mean_of_all_stacks": {"electron_barrier_ev": 1.902, "hole_barrier_ev": 2.322, "percent_with_a_gap": 100.0}, "partly_crystallised": false, "strongest_bragg_peak_of_the_cations": 0.172, "mean_atom_of_the_channel_faces": {"bonds_to_insulator_anions": 2.125, "bonds_to_insulator_cations": 0.125, "bonds_along_the_face": 0.0, "share_with_under_four_bonds": 0.062}, "largest_force_left_ev_angstrom": 0.307, "quench_ps": 13.8, "structure_from_learned_potential": {"lattice_angstrom": [[11.782, 0.0, 0.0], [0.0, 11.782, 0.0], [0.0, 0.0, 32.073]], "sites_fractional": [["Ga", 0.0147, 0.9897, 0.4575], ["In", 0.2942, 0.3019, 0.4495], ["Ga", 0.0039, 0.5117, 0.4585], ["In", 0.2213, 0.7147, 0.4599], ["Ga", 0.4811, 0.0381, 0.4592], ["In", 0.7275, 0.2169, 0.4558], ["Ga", 0.5108, 0.468, 0.451], ["In", 0.784, 0.7989, 0.4665], ["As", 0.1219, 0.3929, 0.4114], ["As", 0.381, 0.139, 0.4054], ["As", 0.1249, 0.8676, 0.4119], ["As", 0.3913, 0.6209, 0.4181], ["As", 0.6298, 0.3608, 0.4048], ["As", 0.8989, 0.1265, 0.4156], ["As", 0.6096, 0.8884, 0.4228], ["As", 0.8802, 0.6407, 0.4162], ["Ga", 0.0062, 0.2569, 0.3682], ["In", 0.2496, 0.0004, 0.3655], ["Ga", 0.9983, 0.7497, 0.3671], ["In", 0.258, 0.5098, 0.3656], ["Ga", 0.5036, 0.2513, 0.3621], ["In", 0.751, 0.0014, 0.3701], ["Ga", 0.5046, 0.7554, 0.3713], ["In", 0.7579, 0.5093, 0.3672], ["As", 0.1151, 0.125, 0.3214], ["As", 0.385, 0.375, 0.3214], ["As", 0.1151, 0.625, 0.3214], ["As", 0.385, 0.875, 0.3214], ["As", 0.6151, 0.125, 0.3214], ["As", 0.885, 0.375, 0.3214], ["As", 0.6151, 0.625, 0.3214], ["As", 0.885, 0.875, 0.3214], ["Ga", 0.0, 0.0, 0.2755], ["In", 0.25, 0.25, 0.2755], ["Ga", 0.0, 0.5, 0.2755], ["In", 0.25, 0.75, 0.2755], ["Ga", 0.5, 0.0, 0.2755], ["In", 0.75, 0.25, 0.2755], ["Ga", 0.5, 0.5, 0.2755], ["In", 0.75, 0.75, 0.2755], ["As", 0.1151, 0.375, 0.2296], ["As", 0.385, 0.125, 0.2296], ["As", 0.1151, 0.875, 0.2296], ["As", 0.385, 0.625, 0.2296], ["As", 0.6151, 0.375, 0.2296], ["As", 0.885, 0.125, 0.2296], ["As", 0.6151, 0.875, 0.2296], ["As", 0.885, 0.625, 0.2296], ["Ga", 0.0, 0.25, 0.1837], ["In", 0.25, 0.0, 0.1837], ["Ga", 0.0, 0.75, 0.1837], ["In", 0.25, 0.5, 0.1837], ["Ga", 0.5, 0.25, 0.1837], ["In", 0.75, 0.0, 0.1837], ["Ga", 0.5, 0.75, 0.1837], ["In", 0.75, 0.5, 0.1837], ["As", 0.1151, 0.125, 0.1378], ["As", 0.385, 0.375, 0.1378], ["As", 0.1151, 0.625, 0.1378], ["As", 0.385, 0.875, 0.1378], ["As", 0.6151, 0.125, 0.1378], ["As", 0.885, 0.375, 0.1378], ["As", 0.6151, 0.625, 0.1378], ["As", 0.885, 0.875, 0.1378], ["Ga", 0.9979, 0.0026, 0.0952], ["In", 0.2485, 0.258, 0.089], ["Ga", 0.9989, 0.4993, 0.0928], ["In", 0.2546, 0.7474, 0.0911], ["Ga", 0.4979, 0.0023, 0.0913], ["In", 0.7454, 0.2532, 0.09], ["Ga", 0.5022, 0.4949, 0.0898], ["In", 0.7423, 0.7557, 0.0921], ["As", 0.1054, 0.3804, 0.0425], ["As", 0.3854, 0.1256, 0.0441], ["As", 0.102, 0.8707, 0.0515], ["As", 0.3855, 0.62, 0.0406], ["As", 0.6196, 0.3802, 0.0399], ["As", 0.8858, 0.12, 0.0491], ["As", 0.624, 0.891, 0.0427], ["As", 0.8648, 0.6081, 0.0504], ["Ga", 0.9808, 0.244, 0.9977], ["In", 0.2108, 0.0196, 0.0099], ["Ga", 0.9672, 0.7516, 0.0124], ["In", 0.2056, 0.5366, 0.9974], ["Ga", 0.5361, 0.2171, 0.0008], ["In", 0.788, 0.9928, 0.9929], ["Ga", 0.5459, 0.7257, 0.0091], ["In", 0.7927, 0.4659, 0.9901], ["O", 0.3993, 0.5862, 0.8297], ["Hf", 0.857, 0.3858, 0.7942], ["O", 0.49, 0.6145, 0.6489], ["Hf", 0.4028, 0.2984, 0.9036], ["O", 0.8786, 0.5844, 0.9341], ["O", 0.6034, 0.1683, 0.5814], ["O", 0.9156, 0.1138, 0.7496], ["O", 0.2102, 0.8021, 0.5199], ["O", 0.7054, 0.9702, 0.733], ["Nb", 0.6594, 0.0244, 0.5945], ["O", 0.906, 0.0143, 0.8356], ["Hf", 0.5408, 0.4766, 0.6143], ["O", 0.6617, 0.4241, 0.6502], ["N", 0.8488, 0.7092, 0.7987], ["O", 0.177, 0.2095, 0.7311], ["O", 0.4021, 0.8191, 0.7908], ["O", 0.475, 0.4638, 0.8967], ["Nb", 0.1981, 0.588, 0.72], ["O", 0.215, 0.434, 0.725], ["Hf", 0.8885, 0.7488, 0.614], ["Nb", 0.4879, 0.5136, 0.7823], ["Hf", 0.6378, 0.4991, 0.869], ["O", 0.2092, 0.5618, 0.9334], ["N", 0.0849, 0.6185, 0.4905], ["N", 0.0526, 0.2605, 0.9006], ["O", 0.8162, 0.734, 0.7174], ["O", 0.2855, 0.9199, 0.8684], ["O", 0.7019, 0.0045, 0.6485], ["O", 0.5716, 0.6242, 0.5746], ["O", 0.2733, 0.4065, 0.8775], ["O", 0.3947, 0.7028, 0.9227], ["Hf", 0.7398, 0.1409, 0.7458], ["O", 0.1955, 0.1309, 0.5828], ["O", 0.9487, 0.5977, 0.6231], ["O", 0.0388, 0.6095, 0.722], ["O", 0.1951, 0.9801, 0.6952], ["O", 0.9863, 0.352, 0.7522], ["O", 0.1667, 0.4448, 0.8012], ["Hf", 0.3194, 0.081, 0.8359], ["N", 0.8756, 0.3241, 0.9619], ["Hf", 0.3246, 0.2389, 0.613], ["O", 0.8244, 0.2421, 0.8808], ["O", 0.4139, 0.377, 0.6191], ["O", 0.7094, 0.4004, 0.9162], ["O", 0.7851, 0.4899, 0.7488], ["N", 0.1007, 0.1388, 0.98], ["O", 0.1794, 0.3195, 0.6205], ["O", 0.1727, 0.0205, 0.8059], ["O", 0.802, 0.2634, 0.7036], ["O", 0.3857, 0.1994, 0.5524], ["Hf", 0.3345, 0.5726, 0.89], ["Nb", 0.304, 0.7043, 0.7998], ["O", 0.6457, 0.1049, 0.8884], ["Hf", 0.9766, 0.7415, 0.756], ["O", 0.4759, 0.9939, 0.8321], ["O", 0.577, 0.4167, 0.5556], ["O", 0.3077, 0.9293, 0.9668], ["O", 0.0638, 0.654, 0.9831], ["Nb", 0.2385, 0.313, 0.7692], ["Hf", 0.7114, 0.2206, 0.931], ["Hf", 0.4759, 0.683, 0.7071], ["Hf", 0.8806, 0.3392, 0.5362], ["O", 0.7457, 0.8681, 0.8959], ["O", 0.0211, 0.13, 0.6687], ["O", 0.0413, 0.4984, 0.8846], ["N", 0.9718, 0.8029, 0.5604], ["O", 0.3025, 0.7144, 0.6883], ["Hf", 0.5439, 0.2614, 0.5324], ["Hf", 0.8437, 0.8371, 0.8412], ["O", 0.3636, 0.7698, 0.6054], ["N", 0.5706, 0.5398, 0.7297], ["O", 0.4397, 0.2229, 0.8476], ["Nb", 0.1267, 0.3804, 0.8523], ["O", 0.3952, 0.3706, 0.7705], ["Hf", 0.0611, 0.4722, 0.6246], ["Hf", 0.0551, 0.6475, 0.921], ["O", 0.7602, 0.2564, 0.7907], ["O", 0.6791, 0.6475, 0.8885], ["O", 0.721, 0.7597, 0.6213], ["O", 0.0939, 0.0242, 0.5094], ["O", 0.7435, 0.7093, 0.5203], ["Hf", 0.5153, 0.2431, 0.7914], ["O", 0.1579, 0.7911, 0.9196], ["O", 0.2235, 0.689, 0.8525], ["Nb", 0.1699, 0.1851, 0.9298], ["Hf", 0.5414, 0.763, 0.6122], ["O", 0.552, 0.9139, 0.5821], ["O", 0.9403, 0.1761, 0.5576], ["O", 0.0024, 0.9006, 0.7323], ["Hf", 0.1153, 0.8747, 0.8698], ["O", 0.6043, 0.0994, 0.7831], ["O", 0.6118, 0.5977, 0.8102], ["O", 0.932, 0.3907, 0.4828], ["Hf", 0.0446, 0.2054, 0.609], ["O", 0.8968, 0.9263, 0.4876], ["O", 0.1656, 0.6233, 0.5847], ["Nb", 0.238, 0.7132, 0.6324], ["N", 0.5056, 0.9085, 0.9145], ["Hf", 0.7681, 0.7209, 0.933], ["O", 0.1685, 0.7155, 0.7658], ["Hf", 0.3137, 0.0804, 0.7151], ["Nb", 0.0977, 0.7108, 0.5401], ["Nb", 0.9697, 0.2592, 0.7059], ["O", 0.595, 0.268, 0.7315], ["O", 0.5706, 0.3937, 0.8158], ["O", 0.8022, 0.4884, 0.5513], ["O", 0.3576, 0.1626, 0.7741], ["O", 0.725, 0.2789, 0.516], ["Nb", 0.3543, 0.8579, 0.9198], ["O", 0.0091, 0.3774, 0.5759], ["O", 0.1997, 0.2431, 0.8226], ["Hf", 0.7237, 0.8574, 0.687], ["O", 0.3554, 0.0226, 0.4958], ["Hf", 0.5487, 0.9302, 0.7745], ["O", 0.2787, 0.2939, 0.9482], ["O", 0.5293, 0.2571, 0.9429], ["O", 0.0219, 0.0151, 0.6057], ["O", 0.6228, 0.5399, 0.4807], ["Hf", 0.9351, 0.1144, 0.8885], ["N", 0.3601, 0.6042, 0.7523], ["O", 0.8633, 0.8253, 0.9766], ["O", 0.555, 0.8151, 0.6711], ["O", 0.4406, 0.9804, 0.7308], ["O", 0.6684, 0.1382, 0.9851], ["O", 0.5769, 0.1408, 0.4846], ["O", 0.6765, 0.8888, 0.8215], ["O", 0.7845, 0.9896, 0.562], ["O", 0.9744, 0.3409, 0.8352], ["Hf", 0.8922, 0.3961, 0.8977], ["O", 0.8398, 0.0793, 0.9365], ["O", 0.204, 0.225, 0.497], ["N", 0.9867, 0.347, 0.6588], ["O", 0.9582, 0.7714, 0.8855], ["Hf", 0.0469, 0.9565, 0.6679], ["O", 0.894, 0.8678, 0.6583], ["O", 0.0848, 0.0259, 0.8957], ["Hf", 0.6793, 0.3991, 0.7095], ["Hf", 0.9517, 0.9864, 0.5504], ["O", 0.4391, 0.3578, 0.4833], ["O", 0.7998, 0.4667, 0.8466], ["Nb", 0.6047, 0.9604, 0.874], ["O", 0.5965, 0.7698, 0.7449], ["O", 0.0179, 0.8478, 0.8115], ["Hf", 0.0178, 0.0069, 0.7832], ["O", 0.301, 0.1369, 0.8948], ["O", 0.1864, 0.5626, 0.6583], ["O", 0.1218, 0.8152, 0.6375], ["Nb", 0.2443, 0.1026, 0.5259], ["Hf", 0.7184, 0.6506, 0.7636], ["O", 0.6549, 0.6723, 0.975], ["Nb", 0.6787, 0.5708, 0.5329], ["O", 0.3604, 0.1521, 0.6629]]}, "structure_after_r2scan": {"lattice_angstrom": [[11.782, 0.0, 0.0], [0.0, 11.782, 0.0], [0.0, 0.0, 32.073]], "sites_fractional": [["Ga", 0.0139, 0.9844, 0.4561], ["In", 0.2986, 0.2987, 0.4504], ["Ga", 0.01, 0.5084, 0.4583], ["In", 0.2277, 0.7117, 0.4584], ["Ga", 0.482, 0.0297, 0.4589], ["In", 0.7234, 0.2112, 0.4547], ["Ga", 0.5133, 0.4665, 0.4531], ["In", 0.7869, 0.7845, 0.4742], ["As", 0.1247, 0.3864, 0.4117], ["As", 0.3826, 0.1355, 0.4058], ["As", 0.1253, 0.8622, 0.4114], ["As", 0.3954, 0.6174, 0.4179], ["As", 0.629, 0.3603, 0.4053], ["As", 0.8983, 0.1246, 0.4156], ["As", 0.6131, 0.8782, 0.4259], ["As", 0.8811, 0.6379, 0.4182], ["Ga", 0.0057, 0.2551, 0.3678], ["In", 0.2485, 0.999, 0.3658], ["Ga", 0.9964, 0.7477, 0.3672], ["In", 0.2575, 0.5082, 0.3658], ["Ga", 0.5027, 0.2509, 0.3623], ["In", 0.7491, 0.997, 0.3711], ["Ga", 0.5063, 0.7542, 0.3711], ["In", 0.7581, 0.5095, 0.3679], ["As", 0.1151, 0.125, 0.3214], ["As", 0.385, 0.375, 0.3214], ["As", 0.1151, 0.625, 0.3214], ["As", 0.385, 0.875, 0.3214], ["As", 0.6151, 0.125, 0.3214], ["As", 0.885, 0.375, 0.3214], ["As", 0.6151, 0.625, 0.3214], ["As", 0.885, 0.875, 0.3214], ["Ga", 0.0, 0.0, 0.2755], ["In", 0.25, 0.25, 0.2755], ["Ga", 0.0, 0.5, 0.2755], ["In", 0.25, 0.75, 0.2755], ["Ga", 0.5, 0.0, 0.2755], ["In", 0.75, 0.25, 0.2755], ["Ga", 0.5, 0.5, 0.2755], ["In", 0.75, 0.75, 0.2755], ["As", 0.1151, 0.375, 0.2296], ["As", 0.385, 0.125, 0.2296], ["As", 0.1151, 0.875, 0.2296], ["As", 0.385, 0.625, 0.2296], ["As", 0.6151, 0.375, 0.2296], ["As", 0.885, 0.125, 0.2296], ["As", 0.6151, 0.875, 0.2296], ["As", 0.885, 0.625, 0.2296], ["Ga", 0.0, 0.25, 0.1837], ["In", 0.25, 0.0, 0.1837], ["Ga", 0.0, 0.75, 0.1837], ["In", 0.25, 0.5, 0.1837], ["Ga", 0.5, 0.25, 0.1837], ["In", 0.75, 0.0, 0.1837], ["Ga", 0.5, 0.75, 0.1837], ["In", 0.75, 0.5, 0.1837], ["As", 0.1151, 0.125, 0.1378], ["As", 0.385, 0.375, 0.1378], ["As", 0.1151, 0.625, 0.1378], ["As", 0.385, 0.875, 0.1378], ["As", 0.6151, 0.125, 0.1378], ["As", 0.885, 0.375, 0.1378], ["As", 0.6151, 0.625, 0.1378], ["As", 0.885, 0.875, 0.1378], ["Ga", 0.9982, 0.0015, 0.0954], ["In", 0.2489, 0.2578, 0.0882], ["Ga", 0.9981, 0.5011, 0.0927], ["In", 0.2554, 0.7475, 0.0898], ["Ga", 0.499, 0.9983, 0.0906], ["In", 0.7445, 0.2536, 0.0905], ["Ga", 0.4969, 0.4971, 0.0897], ["In", 0.747, 0.7515, 0.0916], ["As", 0.1041, 0.3838, 0.0431], ["As", 0.3814, 0.1188, 0.0439], ["As", 0.0983, 0.8696, 0.051], ["As", 0.3826, 0.618, 0.0384], ["As", 0.6118, 0.377, 0.0425], ["As", 0.884, 0.1193, 0.0511], ["As", 0.626, 0.886, 0.0425], ["As", 0.8684, 0.6078, 0.0488], ["Ga", 0.9742, 0.2495, 0.0008], ["In", 0.2035, 0.0207, 0.0089], ["Ga", 0.9662, 0.7533, 0.0089], ["In", 0.1918, 0.5453, 0.9957], ["Ga", 0.5312, 0.2126, 0.0029], ["In", 0.787, 0.9931, 0.9939], ["Ga", 0.556, 0.7143, 0.0097], ["In", 0.7647, 0.4748, 0.9909], ["O", 0.4001, 0.5763, 0.8321], ["Hf", 0.8478, 0.3557, 0.8004], ["O", 0.4841, 0.6009, 0.6516], ["Hf", 0.4017, 0.292, 0.9056], ["O", 0.8808, 0.5715, 0.9353], ["O", 0.6112, 0.1495, 0.5777], ["O", 0.9163, 0.0997, 0.7503], ["O", 0.2284, 0.7948, 0.5186], ["O", 0.7242, 0.9545, 0.7272], ["Nb", 0.6613, 0.0042, 0.5915], ["O", 0.9167, 0.9904, 0.8539], ["Hf", 0.5366, 0.4631, 0.6178], ["O", 0.6616, 0.4202, 0.6529], ["N", 0.8412, 0.7066, 0.7984], ["O", 0.1649, 0.1966, 0.7359], ["O", 0.3833, 0.8077, 0.8005], ["O", 0.4711, 0.4546, 0.8976], ["Nb", 0.1897, 0.5756, 0.7212], ["O", 0.2136, 0.421, 0.7244], ["Hf", 0.8682, 0.735, 0.5958], ["Nb", 0.4849, 0.5021, 0.7849], ["Hf", 0.635, 0.4905, 0.8708], ["O", 0.1947, 0.5539, 0.9316], ["N", 0.0946, 0.6119, 0.4904], ["N", 0.0445, 0.2889, 0.9093], ["O", 0.803, 0.712, 0.7161], ["O", 0.2722, 0.9327, 0.8675], ["O", 0.703, 0.9956, 0.6455], ["O", 0.5682, 0.6109, 0.5774], ["O", 0.2626, 0.3934, 0.8776], ["O", 0.3722, 0.7028, 0.9202], ["Hf", 0.7365, 0.1201, 0.7436], ["O", 0.1898, 0.1249, 0.5823], ["O", 0.9438, 0.5958, 0.6125], ["O", 0.0307, 0.5932, 0.7242], ["O", 0.1557, 0.9798, 0.7124], ["O", 0.9681, 0.3427, 0.7525], ["O", 0.1587, 0.4347, 0.7993], ["Hf", 0.3157, 0.088, 0.8384], ["N", 0.8611, 0.3267, 0.9682], ["Hf", 0.3176, 0.2269, 0.6148], ["O", 0.8157, 0.2521, 0.8856], ["O", 0.4167, 0.3557, 0.6259], ["O", 0.7017, 0.4058, 0.9228], ["O", 0.7756, 0.4696, 0.7567], ["N", 0.099, 0.1491, 0.982], ["O", 0.1755, 0.3138, 0.6206], ["O", 0.1634, 0.0191, 0.8079], ["O", 0.7962, 0.2482, 0.7038], ["O", 0.3863, 0.1908, 0.5555], ["Hf", 0.328, 0.5596, 0.8911], ["Nb", 0.2919, 0.6849, 0.8028], ["O", 0.6429, 0.1014, 0.8933], ["Hf", 0.9652, 0.731, 0.755], ["O", 0.4699, 0.9937, 0.8334], ["O", 0.5758, 0.4051, 0.5587], ["O", 0.2771, 0.9136, 0.9651], ["O", 0.0661, 0.6735, 0.9754], ["Nb", 0.2363, 0.3058, 0.7706], ["Hf", 0.708, 0.2237, 0.936], ["Hf", 0.4708, 0.6708, 0.7101], ["Hf", 0.8789, 0.3282, 0.5345], ["O", 0.7255, 0.864, 0.8976], ["O", 0.0143, 0.1221, 0.6678], ["O", 0.0264, 0.5005, 0.8758], ["N", 0.9902, 0.8025, 0.5559], ["O", 0.2965, 0.6982, 0.6905], ["Hf", 0.5428, 0.2509, 0.5328], ["Hf", 0.8293, 0.8369, 0.8413], ["O", 0.3622, 0.7579, 0.6075], ["N", 0.5659, 0.5296, 0.7323], ["O", 0.4414, 0.2166, 0.8481], ["Nb", 0.114, 0.3776, 0.8525], ["O", 0.3949, 0.3585, 0.7734], ["Hf", 0.0534, 0.4676, 0.6227], ["Hf", 0.0531, 0.6537, 0.9118], ["O", 0.7475, 0.226, 0.7938], ["O", 0.6678, 0.6384, 0.8922], ["O", 0.7109, 0.7508, 0.6207], ["O", 0.0951, 0.0211, 0.5076], ["O", 0.7642, 0.694, 0.5341], ["Hf", 0.5191, 0.2298, 0.7916], ["O", 0.1229, 0.8053, 0.9017], ["O", 0.2109, 0.6474, 0.8541], ["Nb", 0.1645, 0.2019, 0.9324], ["Hf", 0.5375, 0.7493, 0.6155], ["O", 0.546, 0.8995, 0.584], ["O", 0.9314, 0.1651, 0.5564], ["O", 0.9746, 0.8765, 0.7212], ["Hf", 0.0945, 0.9255, 0.86], ["O", 0.5907, 0.0773, 0.7746], ["O", 0.6099, 0.5852, 0.8134], ["O", 0.9335, 0.3918, 0.4838], ["Hf", 0.0402, 0.1997, 0.6082], ["O", 0.8943, 0.9236, 0.4865], ["O", 0.1716, 0.6179, 0.5857], ["Nb", 0.2366, 0.7046, 0.6336], ["N", 0.4859, 0.9135, 0.9161], ["Hf", 0.7734, 0.7157, 0.9301], ["O", 0.1575, 0.7025, 0.7678], ["Hf", 0.3022, 0.0671, 0.7193], ["Nb", 0.1135, 0.7064, 0.5388], ["Nb", 0.964, 0.2543, 0.7055], ["O", 0.5897, 0.2618, 0.7322], ["O", 0.5723, 0.3814, 0.8168], ["O", 0.7961, 0.4679, 0.5557], ["O", 0.357, 0.1525, 0.7733], ["O", 0.7218, 0.2759, 0.5145], ["Nb", 0.3364, 0.8588, 0.9171], ["O", 0.0051, 0.3624, 0.5761], ["O", 0.2058, 0.2377, 0.824], ["Hf", 0.7359, 0.8409, 0.6817], ["O", 0.3578, 0.0185, 0.4964], ["Hf", 0.5273, 0.9128, 0.7789], ["O", 0.2846, 0.3001, 0.9521], ["O", 0.5275, 0.254, 0.9457], ["O", 0.0172, 0.0104, 0.604], ["O", 0.6223, 0.5425, 0.4844], ["Hf", 0.9301, 0.1291, 0.8908], ["N", 0.3528, 0.5922, 0.7556], ["O", 0.8552, 0.8259, 0.9763], ["O", 0.5612, 0.7973, 0.6751], ["O", 0.4153, 0.9523, 0.7334], ["O", 0.6653, 0.1356, 0.9895], ["O", 0.5763, 0.1339, 0.4845], ["O", 0.6666, 0.8906, 0.8228], ["O", 0.7885, 0.9498, 0.5622], ["O", 0.9815, 0.2947, 0.8333], ["Hf", 0.8887, 0.4052, 0.9069], ["O", 0.8429, 0.0882, 0.9403], ["O", 0.2096, 0.2221, 0.4984], ["N", 0.9817, 0.3468, 0.6598], ["O", 0.9094, 0.7451, 0.8863], ["Hf", 0.0318, 0.9418, 0.6623], ["O", 0.894, 0.844, 0.6459], ["O", 0.0906, 0.0617, 0.8972], ["Hf", 0.6787, 0.3894, 0.7123], ["Hf", 0.9528, 0.9819, 0.5474], ["O", 0.4419, 0.3552, 0.4853], ["O", 0.7985, 0.4514, 0.85], ["Nb", 0.5952, 0.9603, 0.8775], ["O", 0.5766, 0.7541, 0.7535], ["O", 0.0048, 0.8613, 0.8025], ["Hf", 0.0446, 0.9961, 0.762], ["O", 0.2981, 0.1446, 0.8978], ["O", 0.1713, 0.5574, 0.6595], ["O", 0.1422, 0.8263, 0.6403], ["Nb", 0.2451, 0.0961, 0.5257], ["Hf", 0.7118, 0.6386, 0.7657], ["O", 0.6683, 0.6508, 0.9787], ["Nb", 0.6765, 0.5543, 0.5376], ["O", 0.3355, 0.1292, 0.6644]]}, "definitions": "The barrier for holes is the channel's valence edge less the insulator's, and that for electrons is the insulator's conduction edge less the channel's. By our own rule, the glass's valence edge passes over one filled level for every 20 anions, which in oxides usually puts it 0.2 to 0.7 eV under the highest, and with nitrogen can put it further. Its conduction edge passes over up to as many empty levels that are spread over fewer than ten atoms.", "run_times": ["r²SCAN and HSE06 on the channel's crystal in our DFT code (8 atoms): 279 s on 16 vCPUs (AMD EPYC).", "melt, quench and vibrations of the glass with PET-MAD, 6 runs (101 atoms): 1,010 to 2,439 s each on 4 vCPUs (AMD EPYC, Intel Xeon).", "r²SCAN relaxation of the glass in our DFT code, 6 runs (101 atoms): 142 to 716 s each on 16 vCPUs (AMD EPYC, Intel Xeon).", "levels of the glass in our DFT code, once with HSE06 and twice with dielectric-dependent PBE0, 6 runs (101 atoms): 367 to 940 s each on 16 vCPUs (AMD EPYC, Intel Xeon).", "melt and quench of the insulator on the channel with PET-MAD, 10 runs (240 atoms): 1,214 to 1,780 s each on 16 vCPUs (AMD EPYC).", "r²SCAN relaxation of the stack in our DFT code, 10 runs (240 atoms): 435 to 1,199 s each on 16 vCPUs (Intel Xeon)."]}